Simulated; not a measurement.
{"formula": "RbK2TbV2O8", "space_group": "P-3m1", "property": "dielectric response", "method": {"name": "r²SCAN perturbation theory, at 0 K", "program": "our DFT code", "known_error": "In our tests against measurements, in r²SCAN, electronic permittivities under 5, in transition metals' compounds, were typically 10% off (4 crystals), and static ones under 20 were 4% off (85, mostly measured at room temperature); in oxides with 4f in the core, three electronic ones were within 7% and four static ones under 30 were 1 to 22% off."}, "notes": ["The indices and the reflectance, at normal incidence, hold well below the gap and above the vibrations, and the polarisability is by Clausius and Mossotti's relation. A single permittivity is a mean over directions, and the single index and the reflectance follow from the mean electronic permittivity. The principal indices are listed lowest first, and the birefringence is their spread.", "Tensors have x along a and y in the plane of a and b, and a Born tensor is that of the atom at its site's listed position, with a row for each direction of the field. An element's sites are numbered in the structure's order.", "The listed frequencies are harmonic, at Γ and transverse, with each degenerate set given once. Stability away from Γ wasn't calculated.", "The remaining notes are on the crystal's structure and ground state.", "Tb is calculated as trivalent, with its 4f electrons held in the core, so their moment and levels are left out. Its PAW file is pslibrary's, regenerated with an added f projector that was set by agreement with VASP.", "Tb's filled 4f level can really lie above the anions' bands, and narrow the gap greatly.", "The gap in r²SCAN is usually too narrow, unless a real 4f level lies inside it."], "values": {"static_permittivity": 10.4, "electronic_permittivity": 3.17, "ionic_permittivity": 7.18, "refractive_index": 1.78, "principal_refractive_indices": [1.77, 1.787, 1.787], "birefringence": 0.017, "reflectance_below_the_gap": 0.079, "electronic_polarisability_Å3_per_formula_unit": 23.5, "static_permittivity_tensor": [[11.9, 0, 0], [0, 11.9, 0], [0, 0, 7.27]], "electronic_permittivity_tensor": [[3.19, 0, 0], [0, 3.19, 0], [0, 0, 3.13]], "born_charges_e": [{"site": "Rb", "mean": 1.26, "tensor": [[1.27, 0, 0], [0, 1.27, 0], [0, 0, 1.25]]}, {"site": "K", "mean": 1.19, "tensor": [[1.13, 0, 0], [0, 1.13, 0], [0, 0, 1.32]]}, {"site": "Tb", "mean": 4.95, "tensor": [[5.19, 0, 0], [0, 5.19, 0], [0, 0, 4.46]]}, {"site": "V", "mean": 3.59, "tensor": [[3.62, 0, 0], [0, 3.62, 0], [0, 0, 3.54]]}, {"site": "O1", "mean": -1.53, "tensor": [[-0.73, 0, 0], [0, -0.73, 0], [0, 0, -3.14]]}, {"site": "O2", "mean": -2.12, "tensor": [[-3.09, 1.16, -1.16], [1.16, -1.75, 0.67], [-0.94, 0.54, -1.52]]}], "infrared_active_frequencies_cm-1": [41, 105, 108, 123, 137, 173, 213, 306, 364, 378, 759, 838, 941], "permittivity_that_each_adds": [1.17, 0.22, 0.24, 1.35, 0.19, 2.13, 0.67, 0.1, 0.05, 0.01, 0.8, 0.18, 0.07], "other_optical_frequencies_cm-1": [52, 60, 108, 120, 120, 164, 208, 334, 376, 389, 771, 907, 958], "highest_polar_longitudinal_frequency_cm-1": 996}, "structure": {"cell": {"a": 5.954, "c": 7.637}, "sites": [["Rb", "1a", 0, 0, 0], ["K", "2d", "1/3", "2/3", 0.3112], ["Tb", "1b", 0, 0, 0.5], ["V", "2d", "1/3", "2/3", 0.7561], ["O", "2d", "1/3", "2/3", 0.9719], ["O", "6i", 0.176, 0.824, 0.6759]], "relaxed_in": "r²SCAN", "starting_structure": "a measured one from the Crystallography Open Database"}, "ground_state": {"method": "r²SCAN", "program": "our DFT code", "energy_above_hull_meV_per_atom": 0, "magnetic_order_without_4f_moments": "none"}, "notes_on_the_results": {"notes": ["Of the 7.18 that the ions add to the mean permittivity, 2.13 comes from the vibration at 173 cm⁻¹ (kinetic energy 60% Tb and 30% O), 1.35 from that at 123 cm⁻¹ (83% K and 11% O) and 1.17 from that at 41 cm⁻¹ (75% Rb and 15% O). The polar vibrations' mean frequency, weighted by what each adds and taken over inverse squares, is 89 cm⁻¹.", "The lowest optical vibration's kinetic energy is 75% Rb and 15% O, and the highest one's 69% O and 30% V.", "The structure's symmetry forbids piezoelectricity."]}, "run_times": {"this_property": ["Our DFT code, r²SCAN DFPT Γ-point phonons, permittivity and Born charges with their ground state (14 atoms, 48 k-points): 4.2 min on 16 vCPUs (AMD EPYC)."]}}